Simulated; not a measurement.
{"formula": "C4H20FO4P", "space_group": "I4_1/a", "property": "spin–orbit splittings at the band edges", "method": {"name": "r²SCAN with spin–orbit coupling", "program": "dft", "known_error": "In our tests on 11 semiconductors with no atom heavier than tellurium, r²SCAN's split-off energies were typically 5% under the measured ones (in Carrier and Wei, arXiv:cond-mat/0403409), while its gaps are usually too narrow, and its spin splittings have had only one test against measurement (Sakano et al., arXiv:1205.3005)."}, "notes": ["The bands, and so the gap, were made self-consistent with spin–orbit coupling, with no atom moved.", "The crystal has an inversion, which with time reversal keeps every level twofold, so no band's spins are split.", "Coordinates of k are in the reciprocal axes of the conventional cell.", "The remaining notes are on the crystal's structure and ground state.", "In a crystal of molecules, the gap in r²SCAN+rVV10 was typically 35 to 45% narrower than by G₀W₀ in our tests."], "values": {"r²SCAN_gap_without_the_coupling_eV": 6.69, "r²SCAN_gap_with_the_coupling_eV": 6.69, "valence_top_at": "zone-boundary point k = (0.5, 0.5, 0)", "conduction_bottom_at": "Γ", "valence_spin_splitting_meV": 0, "valence_spin_splitting_coefficient_α_eV_Å": 0, "conduction_spin_splitting_meV": 0, "conduction_spin_splitting_coefficient_α_eV_Å": 0}, "structure": {"origin_choice": 2, "cell": {"a": 10.748, "c": 7.858}, "sites": [["C", "16f", 0.0888, 0.1476, 0.9937], ["H", "16f", 0.0272, 0.1021, 0.9026], ["H", "16f", 0.0483, 0.4086, 0.3248], ["H", "16f", 0.091, 0.3685, 0.6612], ["H", "16f", 0.1339, 0.0784, 0.0744], ["H", "16f", 0.1577, 0.4917, 0.596], ["P", "4a", 0, 0.25, 0.125], ["O", "16f", 0.1424, 0.4399, 0.6969], ["F", "4b", 0, 0.25, 0.625]], "relaxed_in": "r²SCAN+rVV10", "starting_structure": "a measured one from the Crystallography Open Database"}, "ground_state": {"method": "r²SCAN+rVV10", "program": "dft", "energy_above_hull_meV_per_atom": 52, "magnetic_order": "none"}, "notes_on_the_results": {"notes": ["Without the coupling, neither edge is a threefold level that lies clear of the other bands, so no split-off energy is given.", "The remaining notes are on the crystal's structure and ground state.", "Its volume ends 9% smaller than in the measured structure from which it began. The calculation leaves out thermal and zero-point expansion."]}, "run_times": {"this_property": ["r²SCAN single point (60 atoms, 3×3×3 k-mesh): 8 s on 4 vCPUs (AMD EPYC).", "r²SCAN single point (60 atoms, 96 k-points): 9 s on 16 vCPUs (AMD EPYC).", "r²SCAN single point with band energies, 2 runs (60 atoms, 3×3×3 k-mesh): 5 s (bands at 8 k-points) and 13 s (bands at 37 k-points) on 16 vCPUs (AMD EPYC).", "r²SCAN+SOC single point with band energies (60 atoms, 3×3×3 k-mesh, with a search for the band edges over many further k-points): 14 s on 16 vCPUs (AMD EPYC).", "Together these used 11 vCPU-minutes."]}}